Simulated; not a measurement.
{"formula": "Ba3SrTi4O12", "space_group": "I4mm", "property": "barrier to an ion's migration", "of": {"ion": "O", "charge": -2, "mechanism": "vacancy", "path": "the easiest"}, "method": {"name": "HSE06 in a supercell, on paths from nudged elastic bands in the learned potential PET-MAD", "program": "The DFT code, with UPET 0.3.1 and ASE 3.30 for the paths", "known_error": "In our tests on 21 barriers of charged defects in insulators, nearly all of them vacancies, HSE06 missed the measured one by 0.16 eV on average and was too low in 17, where r²SCAN missed by 0.13 eV."}, "notes": ["The barrier is the least energy, above the lowest form of one isolated vacancy, at which the hops that were found join into an endless path. The energy to make the vacancy, its binding to other defects, and zero-point motion are left out.", "The supercell has 80 atoms and repeats every 11.2 Å, with the crystal's lattice held. The vacancy is made by removing O²⁻, against a uniform background charge, so no polaron goes with it. The lattice is r²SCAN's, and HSE06's own could give another barrier. The potential has no notion of charge, so its own energies may be those of another charge.", "The potential's own values come from structures that the learned potential PET-MAD relaxed and DFT didn't. The potential was trained on r²SCAN, and has no notion of charge.", "HSE06 samples the supercell's whole zone with one special k-point.", "The limiting hop is that of DFT's path, and needn't be the one that sets the potential's own barrier.", "An element's sites are numbered in the order in which the structure lists them.", "Fixed settings of the search for hops, unless a run says otherwise: BFGS relaxes the defect's forms to 0.015 eV/Å or for 150 steps, whichever comes first. A band starts with 5 to 9 images between its ends, and has springs of 1 eV/Å² and the improved tangent. FIRE moves it to 0.3 eV/Å or for 25 steps, and then, with its top image climbing and looser limits for the others, to 0.04 eV/Å or for 80 steps. A band that passes a resting place is split there. A top image that hasn't settled is then moved on its own, by BFGS. A hop is given up if its ends relax to other places, if over 0.12 eV/Å is left on its top image, or if an atom jumps over 2.2 Å between images. In a larger cell BFGS relaxes each form and saddle to 0.01 eV/Å or for 110 steps, with a saddle kept from moving along its band. Any band still running 120 minutes into the search is stopped, and so is any relaxation at 180 minutes.", "Fixed settings of DFT's correction of a hop: it takes up to 10 quasi-Newton steps, which start from the potential's force constants and move no atom over 0.2 Å. They end once the next is predicted to change the energy by under 0.02 eV, or 0.06 after the last that is allowed, and that change is added. A saddle whose first forces reach 0.15 eV/Å (rms) is also tested by a step off it, if any step is left. HSE06 takes its own such steps after the semilocal functional's, from that one's geometry and force constants wherever it has settled the cell.", "The remaining notes are on the crystal's structure and ground state.", "The gap in r²SCAN is typically 20 to 30% too narrow, by our tests."], "caution": "Some of these results are doubtful; see the notes after them.", "structure": {"cell": {"a": 7.912, "c": 8.123}, "sites": [["Ba", "2a", 0, 0, 0], ["Ba", "4b", 0, 0.5, 0.0006], ["Sr", "2a", 0, 0, 0.5089], ["Ti", "8c", 0.2492, 0.2492, 0.2591], ["O", "8c", 0.2466, 0.2466, 0.4848], ["O", "8d", 0.2476, 0, 0.7399], ["O", "8d", 0.2492, 0, 0.2408]], "relaxed_in": "r²SCAN", "starting_structure": "an ordered model of a disordered alloy, made by putting other elements into a structure from the Materials Project or the Crystallography Open Database and relaxing it with the learned potential PET-OMat"}, "values": {"barrier_eV": 0.67, "path_crosses_the_crystal": "in all three directions", "hops_calculated_in_DFT": [{"between": "O1 and O3", "length_Å": 2.78, "direction": "along ⟨101⟩", "saddle_above_the_lowest_form_eV": 0.4}, {"between": "O1 and O2", "length_Å": 2.85, "direction": "along ⟨101⟩", "saddle_above_the_lowest_form_eV": 0.44}, {"between": "O2 and O3", "length_Å": 2.81, "direction": "along ⟨110⟩", "saddle_above_the_lowest_form_eV": 0.67}, {"between": "O1 and O2", "length_Å": 2.82, "direction": "along ⟨101⟩", "saddle_above_the_lowest_form_eV": 0.68}, {"between": "O1 and O3", "length_Å": 2.89, "direction": "along ⟨101⟩", "saddle_above_the_lowest_form_eV": 0.79}], "energy_above_the_lowest_form_eV": {"O1": 0.0, "O2": 0.05, "O3": 0.06}, "neighbours_of_the_moving_ion": {"at_the_limiting_saddle": "1 Ti at 1.74 Å and 2 Ba at 2.47 to 2.53 Å", "nearest_other_atom_there": "O at 2.64 Å", "nearest_Ti_there_had_they_not_moved": "1.47 Å", "nearest_Ti_when_it_is_on_its_lattice_site": "2 at 1.98 Å"}, "by_the_learned_potential_alone": {"barrier_without_size_correction_eV": 0.93, "energies_along_the_limiting_hop_without_size_correction_eV": [0.13, 0.35, 0.75, 0.96, 0.81, 0.4, 0.15], "limiting_hop_bows_by_Å": 0.1}}, "ground_state": {"method": "r²SCAN", "program": "dft", "energy_above_hull_meV_per_atom": 6, "magnetic_order": "none"}, "notes_on_the_results": {"notes": ["In PET-MAD the perfect supercell is slightly unstable: relaxed from small random shifts, its atoms end up to 0.07 Å from their sites, and its energy falls by 0.8 meV per atom, or 0.06 eV in all. The hops are those of the distorted supercell, with one of each kind standing for the rest.", "As the potential relaxes it in this supercell, without DFT, the vacancy is lowest at O1. It is 0.13 eV higher at O2 and 0.14 eV higher at O3.", "The barrier isn't corrected for the strain between the defect and its periodic copies, which is often worth 0.1 eV. The potential's correction, from a cell of 320 atoms (15.8 Å), wasn't applied, since the potential is too far from HSE06 here. By a sum over point charges, the charge's interaction with its copies makes the barrier too high by about 0.5 eV divided by the static permittivity, which wasn't calculated.", "For comparison, r²SCAN by the DFT code puts the limiting saddle 0.81 eV above the same form of the vacancy, in the same supercell, where HSE06 has 0.67.", "On the vacancy as r²SCAN had relaxed it, HSE06 found forces of 0.15 eV/Å (rms), and took 3 steps, which moved atoms by up to 0.04 Å. On the saddle as r²SCAN had relaxed it, HSE06 found forces of 0.15 eV/Å (rms), and took 1 step, which moved atoms by up to 0.04 Å.", "The saddle that limits the potential's easiest path in the larger cell lies there at 0.81 eV, against 0.96 eV in the supercell, so the cell's size may matter more than usual.", "In the supercell the potential has 0.96 eV for the saddle that limits its own easiest path, and on the same structures, with no atom moved, a second potential, PET-OMat, has 0.87 eV.", "The search follows a limited number of forms and hops, and can miss a lower path. Of 17 candidate hops, 7 were followed to a saddle."]}, "run_times": {"this_property": ["HSE06 single point, 27 runs: from 19 s (20 atoms, 3×3×3 k-mesh) to 69 s (79 atoms, 1 k-point, charged cell) on 16 vCPUs (AMD EPYC), summing to 20 min.", "r²SCAN single point, 32 runs: from 10 s (20 atoms, 3×3×3 k-mesh) to 30 s (79 atoms, 1 k-point, charged cell) on 4 vCPUs (AMD EPYC), summing to 12 min.", "The learned potential PET-MAD, relaxations and nudged elastic bands for a vacancy's hops (79 atoms, at least 7 paths, minima and saddles relaxed again with 319 atoms): 8.8 min on 16 vCPUs (AMD EPYC).", "The learned potential PET-MAD, finite-difference Hessian to precondition DFT's steps, 8 runs (79 atoms): 76 s to 2.4 min each on 4 vCPUs (AMD EPYC), summing to 16 min.", "Together these used 9.5 vCPU-hours."]}}